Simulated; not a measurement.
{"step": "Ti(CH3C(CH2)CH3)Cl3* → TiCl3* + CH3C(CH2)CH3*", "face": "γ-TiAl(110)", "about": "Part of a network of reactions for the thermal atomic layer deposition of TiAl on itself. The slab was cut from the crystal at rev-vdW-DF2's lattice (a = 2.808, c = 4.064 Å), and is 8.4 Å thick, with its lowest 57% of atoms held and Al outermost. Its indices are those of the usual four-atom cell, whose a is √2 times that one. In rev-vdW-DF2 it had the lowest surface energy, by only 1 to 3%, of 8 endings of 5 low-index faces that aren't polar, each in its smallest cell, at chemical potentials midway between those of the film's equilibria with its two neighbouring solids. In rev-vdW-DF2's tests of this slab with Cl, CO and an adatom, a finer k-mesh than the energies' moved an energy of adsorption by up to 0.02 eV (1.3%), a wider cell (where the site was the same) by 0.02 eV (1.4%), and more held layers by 0.09 eV (6.0%), where the percentages are of those energies' mean size. The film is taken to be this form of the crystal, though it may grow in another, or be amorphous. The clean slab has no moment in rev-vdW-DF2, but r²SCAN+rVV10 has a magnetic state that is 5 meV an atom lower, which isn't used.", "method": "Plane-wave PAW DFT in our DFT code. rev-vdW-DF2 made the structures and vibrations, from starts that learned potentials proposed, and r²SCAN+rVV10, optB88-vdW and RPBE are single points on those structures. optB88-vdW is close kin to rev-vdW-DF2, so their agreement shows little, and RPBE has no dispersion, so it binds large fragments too weakly. A star marks what is adsorbed. Each fragment is alone in its cell on a clean face, where a film that grows is crowded and rough. Energies are electronic, with no zero-point energy unless they say so. The slab is Al48Ti36, with its lowest 48 atoms held, in a cell of 1.37 nm² by 27.5 Å, with a dipole correction. Its k-mesh is 2×2 shifted for structures and 3×3 for energies, which are extrapolated from a Gaussian smearing of 0.2 eV. Each energy had a search for lower electronic states. rev-vdW-DF2's also tested for a magnet, and the other methods have spin only where it found one. Wavenumbers are with the slab held still, so by the reduced mass the stretch of a bond to one of its atoms is too low, by up to about half where that atom is much the lighter. Reactants and products are each at their lowest found, and apart, from runs that aren't among those timed here. Atoms count as bonded within 1.22 times the sum of their covalent radii plus 0.1 Å, and hollows of different stacking aren't told apart.", "search": "The learned potential PET-MAD began 32 scans, and refined the lowest, which it also tried at 24 other places. Another learned potential climbed from 32 copies of the lowest tops. DFT tried 4 of the lowest paths, and a lower one may exist. Moves between sites and conformers are taken to be faster than the step. One calculator jumped between all these structures, which is the likely cause of any warning on its trajectory's energy.", "known_errors": ["Against 15 barriers of small molecules on Ru, Rh, Ir and NiAl, derived from measurements (three are those of functionals that match molecular beams, one of them RPBE), the mean absolute error was 0.41 eV (46% of the mean size) in rev-vdW-DF2, 0.50 (55%) in r²SCAN+rVV10, 0.35 (39%) in optB88-vdW and 0.16 (18%) in RPBE. On average rev-vdW-DF2 put the 7 from the gas 0.56 eV (77%) too low, the 5 splittings on the surface 0.29 eV (31%) too low and the 3 recombinations 0.28 eV (22%) too high. In rev-vdW-DF2, 29 differences between them of over 0.2 eV (0.87 on average) were 58% off, and 86% had the right sign. So rev-vdW-DF2 missed our pass mark (0.2 eV and 25%, with differences under 50% off and 85% right in sign). RPBE met it. Trends between faces are barely tested. No measured case had a halogen, a precursor or a large ligand, or was on Mo or a silicide.", "In all 26 whole reactions that were checked against tabulated enthalpies (of metal halides, carbonyls and RuO₄), all four methods put the way from the gaseous precursor to the film too far uphill, by a mean 1.6 to 1.9 eV a molecule (47% to 57% of the mean size). Their spread doesn't show this error, and how it's shared among the steps is unknown.", "A random 162 steps were searched again on PET-MAD alone, about three times as hard and from another seed. In rev-vdW-DF2 its top was over 0.1 eV lower (about 14% of a typical barrier) in 24, and that much higher in 11. Only 10 of the lower ones were converged saddles that lead to the products, and those were at most 0.5 eV lower.", "As a test of the program alone, VASP made r²SCAN+rVV10 single points on the same structures for 1099 steps of smaller fragments without spin. Its barriers differed from our DFT code's by a mean 0.004 eV (0.6% of their mean size), and by at most 0.03."], "outcome": "The top is a saddle that was converged on DFT's forces, with a negative curvature along its mode. DFT relaxations from its two sides gave the structures before and after it. Those could stop at 0.05 eV/Å, so either may be a shelf and no true minimum.", "top_above_the_reactants_eV": {"rev-vdW-DF2": 0.39, "r²SCAN+rVV10": 0.41, "optB88-vdW": 0.41, "RPBE": 0.31, "range": "0.10 eV, 26% of their mean size (0.02 eV without RPBE)"}, "reaction_energy_eV": {"rev-vdW-DF2": 0.03, "r²SCAN+rVV10": 0.05, "optB88-vdW": 0.02, "RPBE": -0.5, "range": "0.55 eV, 367% of their mean size (0.03 eV without RPBE)", "signs": "differ, but only by RPBE's"}, "rates": {"about": "By transition-state theory, at kT/h over the highest in free energy of the top and the two sides, with no tunnelling, diffusion or count of equivalent paths. Where two fragments meet, a constant is per site, and is to be multiplied by both coverages. The adsorbate's atoms vibrate harmonically on a rigid slab, with imaginary modes and those under 50 cm⁻¹ raised to that, which understates the entropy of what is loosely bound.", "°C": [200, 300, 400], "forward": {"rev-vdW-DF2_zero_point_change_to_the_top_eV": -0.02, "rev-vdW-DF2_prefactor_over_the_top_at_300_°C_per_s": "1.6e+13", "log10_rate_constant_per_s": {"rev-vdW-DF2": [9.2, 9.9, 10.5], "r²SCAN+rVV10": [9.0, 9.8, 10.3], "optB88-vdW": [9.0, 9.8, 10.3], "RPBE": [10.0, 10.6, 11.0], "range": [1.0, 0.8, 0.7], "range_without_RPBE": [0.2, 0.1, 0.2]}}, "backward": {"rev-vdW-DF2_zero_point_change_to_the_top_eV": -0.03, "rev-vdW-DF2_prefactor_over_the_top_at_300_°C_per_s": "3.5e+10", "log10_rate_constant_per_s": {"rev-vdW-DF2": [7.0, 7.6, 8.0], "r²SCAN+rVV10": [7.0, 7.6, 8.0], "optB88-vdW": [6.8, 7.4, 7.8], "RPBE": [2.2, 3.6, 4.6], "range": [4.8, 4.0, 3.4], "range_without_RPBE": [0.2, 0.2, 0.2]}}}, "in_rev-vdW-DF2": {"apart": {"Ti(CH3C(CH2)CH3)Cl3*": "Ti to 4 Al and 1 Ti; C to 1 Al (×2); Cl to 1 Al (×3)", "TiCl3*": "Ti to 4 Al and 1 Ti; Cl to 1 Al (×3)", "CH3C(CH2)CH3*": "no bond to the slab"}, "along_the_path": {"before": {"eV_against_the_top_on_the_structures_mesh": -0.01, "parting_Ti1–C2_Å": 2.28, "bonded": "Ti to 4 Al and 1 Ti; C to 1 Al (×2); Cl to 1 Al (×3)"}, "top": {"eV_against_the_top_on_the_structures_mesh": 0.0, "parting_Ti1–C2_Å": 2.42, "bonded": "Ti to 4 Al and 1 Ti; C to 1 Al (×2); Cl to 1 Al (×3)"}, "after": {"eV_against_the_top_on_the_structures_mesh": -0.44, "parting_Ti1–C2_Å": 4.82, "bonded": "Ti to 4 Al and 1 Ti; C to 1 Al; Cl to 1 Al (×3)"}}, "at_the_top": {"bonds_to_the_slab_Å": {"Ti1–Ti(s)": [2.71], "Ti1–Al(s)": [2.85, 2.91, 2.92, 2.92], "C2–Al(s)": [2.24], "C5–Al(s)": [2.5], "Cl14–Al(s)": [2.37], "Cl15–Al(s)": [2.34], "Cl16–Al(s)": [2.38]}, "own_bonds_Å": {"Ti1–C2": 2.42, "Ti1–H3": 2.13, "C2–C5": 1.43, "C5–C6": 1.5, "C5–C10": 1.5, "Ti1–Cl14": 2.45, "Ti1–Cl15": 2.49, "Ti1–Cl16": 2.46}, "bader_charge_e": -1.67, "bader_charges_e": {"Ti1": 1.17, "C2": -0.53, "C5": -0.12, "C6": 0.01, "C10": 0.02, "Cl14": -0.77, "Cl15": -0.78, "Cl16": -0.77}, "work_function_eV": {"clean": 4.29, "with_it": 4.19}, "d_band_centre_of_the_bonded_atoms_when_clean_eV": 1.13, "largest_move_of_a_slab_atom_Å": 0.28, "wavenumbers_cm-1": "39i 55 72 79 110 118 141 149 153 169 171 178 184 190 203 214 237 272 285 296 365 392 450 652 777 891 926 954 1004 1017 1065 1256 1300 1341 1348 1381 1397 1405 1417 1442 2745 2874 2882 2942 2943 2987 3045 3046", "structure_Å": "Ti1 0.00 0.00 1.55; C2 1.58 1.59 2.45; H3 1.25 0.74 3.10; H4 0.93 2.47 2.55; C5 2.98 1.89 2.58; C6 3.98 0.85 2.95; H7 4.99 1.13 2.63; H8 3.75 -0.15 2.54; H9 4.01 0.76 4.05; C10 3.41 3.30 2.88; H11 4.36 3.56 2.39; H12 3.57 3.38 3.97; H13 2.65 4.05 2.61; Cl14 -1.60 1.65 2.40; Cl15 -1.71 -1.60 2.41; Cl16 1.58 -1.69 2.40; Ti(s) 0.02 0.03 -1.16; Al(s) -2.11 -1.40 0.12; Al(s) 2.12 -1.39 0.11; Al(s) -2.09 1.44 0.10; Al(s) 2.09 1.46 0.28"}}, "doubts": ["Some of these results are doubtful; see the notes after them."], "notes_on_the_results": {"doubts": ["TiCl3* has a moment, but r²SCAN+rVV10 would make the whole slab a magnet. So that method ran without spin, and its energy includes rev-vdW-DF2's change with spin, of -0.01 eV.", "TiCl3* has a moment in RPBE that differs from rev-vdW-DF2's by over 2 μB, so that energy may include the slab's own magnetism."]}, "run_times": ["a search for a fragment's poses with the learned potential PET-MAD (100 atoms): 960 s on 16 vCPUs (AMD EPYC).", "a search for a step's saddles with the learned potential PET-MAD (100 atoms): 2,681 s on 16 vCPUs (Intel Xeon).", "rev-vdW-DF2 search for a saddle and its ends in our DFT code, with the learned potential PET-MAD choosing the steps, 2 runs (100 atoms): 492 to 1,727 s each on 16 vCPUs (AMD EPYC).", "rev-vdW-DF2 relaxation of a slab in our DFT code (84 atoms): 24 s on 16 vCPUs (AMD EPYC).", "rev-vdW-DF2 single point on a slab in our DFT code, with a search for lower electronic states, 3 runs (84 to 100 atoms): 22 to 315 s each on 16 vCPUs (AMD EPYC).", "r²SCAN+rVV10 single point on a slab in our DFT code, with a search for lower electronic states, 2 runs (84 to 100 atoms): 122 to 151 s each on 16 vCPUs (AMD EPYC).", "optB88-vdW single point on a slab in our DFT code, with a search for lower electronic states, 2 runs (84 to 100 atoms): 37 to 66 s each on 16 vCPUs (AMD EPYC).", "RPBE single point on a slab in our DFT code, with a search for lower electronic states, 2 runs (84 to 100 atoms): 27 to 53 s each on 16 vCPUs (AMD EPYC).", "searches for saddles and their ends with a learned potential, and not DFT (100 atoms): 34 s on one shared H100.", "rev-vdW-DF2 force constants of an adsorbate by finite differences in our DFT code, 3 runs (100 atoms): 833 to 1,978 s each on 16 vCPUs (AMD EPYC, Intel Xeon)."]}